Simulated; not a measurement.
{"formula": "Tl4CeU3S12", "space_group": "Im-3m", "property": "orbital make-up of the electronic states", "method": {"name": "r²SCAN+rVV10, with Löwdin's projections of the states", "program": "our DFT code", "known_error": "In our tests on 61 crystals, our DFT code and VASP agreed within 0.05 eV on a centre and 1 point on a share nine times in ten, but another choice of orbitals often changes a share by 10 to 60% of itself, and typically moves a centre by 0.1 eV, or by 0.3 for an early metal's d and 0.7 for a metal's p."}, "notes": ["Our DFT code projects the states on free atoms' orbitals, made orthogonal by Löwdin's method, and our own script averages over energy, so counts and shares are approximate.", "A shell's centre is the mean energy of the middle 80% of its filled states, over all its element's atoms, and its marks are the means around their 10% and 90% points. Its count includes its share of the bonds, so a formally empty shell has one too.", "Energies are from the valence-band top, and states are counted down to −12 eV, or −17 for Tl 6s, Tl 6p, Ce 5d, U 6d and S 3p. A shell may have gaps between its marks, so its centre is a mean and needn't be a level. Weight in a distant band can pull a mark far out, and the centre too.", "In reality the 5f states of U are much changed by spin–orbit coupling and by correlation, which are left out, so their figures are only a rough guide.", "The shares of the highest filled and the lowest empty state are means over any states that are degenerate with them. Those within 0.3 eV can differ, since a flatter band nearby can outweigh that state.", "The rest of the states lies in shells that aren't named, such as most elements' outer s, or in no orbital, as between the atoms. Most metals' empty p shells aren't projected on, so their neighbours' counts and shares take in part of that weight.", "The d shells of Ce and U are wide enough to take in part of the neighbours' states, so their weight in the filled states can be too high.", "These states are calculated without spin–orbit coupling, which would split Ce 4f and Tl 6p, and could mix or swap the make-up of the band edges.", "The remaining notes are on the crystal's structure and ground state.", "r²SCAN leaves the 4f electron of trivalent Ce at the Fermi level, which can make an insulator a metal. A partly filled 4f shell has several states in r²SCAN, and a calculation can end in one that is up to 0.1 eV per atom above the lowest.", "A partly filled 5f shell has several states in r²SCAN, and a calculation can end in one that is up to 0.1 eV per atom above the lowest, with another gap and another ranking of the magnetic orders.", "The ground state's moments on uranium are the spins alone, without the orbital moments that spin–orbit coupling brings. The real moments on uranium, and their order, may be quite different, or they may vanish.", "r²SCAN puts the filled 5f levels of uranium too high and the empty ones too low, so the real gap may be much wider than r²SCAN's.", "The ground state's band edges weren't searched for again with spin–orbit coupling, so its gap with that may be too wide. The ground state's two gaps alone don't show whether spin–orbit coupling has inverted the bands.", "With spin–orbit coupling a gap in r²SCAN+rVV10 is usually too narrow, unless the bands are inverted, so it needn't be nearer the real one than the gap without.", "r²SCAN+rVV10 can choose the wrong magnetic order, or give one to a crystal that really has none."], "caution": "The crystal's structure or ground state is in some doubt; see the notes after the results.", "values": {"filled_shells": {"Tl 6s": {"electrons_per_atom": 2.0, "centre_eV": -4.21, "lower_mark_eV": -5.1, "upper_mark_eV": -1.7}, "Tl 6p": {"electrons_per_atom": 0.6, "centre_eV": null, "lower_mark_eV": null, "upper_mark_eV": -1.4}, "Ce 5d": {"electrons_per_atom": 2.2, "centre_eV": null, "lower_mark_eV": null, "upper_mark_eV": -1.7}, "Ce 4f": {"electrons_per_atom": 1.0, "centre_eV": -1.31, "lower_mark_eV": -2.5, "upper_mark_eV": -0.6}, "U 6d": {"electrons_per_atom": 2.8, "centre_eV": null, "lower_mark_eV": null, "upper_mark_eV": -2.0}, "U 5f": {"electrons_per_atom": 2.9, "centre_eV": -1.29, "lower_mark_eV": -2.6, "upper_mark_eV": -0.1}, "S 3p": {"electrons_per_atom": 4.3, "centre_eV": -2.05, "lower_mark_eV": -3.7, "upper_mark_eV": -0.8}}, "shares_within_0.3_eV_of_the_valence_band_top_percent": {"U 5f": 60, "S 3p": 38, "Ce 4f": 1}, "shares_within_0.3_eV_of_the_conduction_band_bottom_percent": {"U 5f": 49, "Ce 4f": 45, "S 3p": 3, "U 6d": 1, "Tl 6p": 1, "the rest": 1}, "shares_of_the_highest_filled_state_percent": {"S 3p": 100}, "shares_of_the_lowest_empty_state_percent": {"U 5f": 97, "Tl 6p": 2, "Ce 4f": 1}}, "structure": {"cell": {"a": 10.358}, "sites": [["Tl", "8c", 0.25, 0.25, 0.25], ["Ce", "2a", 0, 0, 0], ["U", "6b", 0, 0.5, 0.5], ["S", "12d", 0.25, 0, 0.5], ["S", "12e", 0.2568, 0, 0]], "relaxed_in": "r²SCAN+rVV10", "starting_structure": "a calculated one from the Alexandria database"}, "ground_state": {"method": "r²SCAN+rVV10", "program": "our DFT code", "energy_above_hull_meV_per_atom": 106, "magnetic_order": "antiferromagnetic"}, "notes_on_the_results": {"notes": ["Part of Tl 6p lies far down, among the s bands, which pull its lower mark down to −11.6 eV, and can pull its centre too, which comes out at −3.59 eV, so neither is given as a value.", "Part of Ce 5d lies far down, among the s bands, which pull its lower mark down to −11.8 eV, and can pull its centre too, which comes out at −4.07 eV, so neither is given as a value.", "Part of U 6d lies far down, among the s bands, which pull its lower mark down to −12.1 eV, and can pull its centre too, which comes out at −4.75 eV, so neither is given as a value.", "The remaining notes are on the crystal's structure and ground state.", "A distortion to a lower symmetry shifts atoms by up to 0.04 Å, which is averaged out in the structure that is given.", "Its Ce comes out tetravalent, with no moment, which is doubtful in a compound without N, O, F or Cl: in our tests Ce was trivalent in all 30 such compounds that had a gap and a measured structure, though most of their formulas ask for that. So the real crystal, if it exists, may have moments on Ce, and then a narrower gap or none, whatever the method's usual error."]}, "run_times": {"this_property": ["Our DFT code, r²SCAN+rVV10 single point with density of states (40 atoms, 3×3×3 k-mesh, 6×6×6 k-mesh for the density of states, spin-polarised): 5.9 min on 16 vCPUs (Intel Xeon)."]}}